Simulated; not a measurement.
{"formula": "CaRh6As4", "space_group": "P-6m2", "property": "plasma frequency and Fermi velocity", "method": {"name": "r²SCAN", "program": "The DFT code and BoltzTraP2 26.3.1", "known_error": "In our tests on 28 metals, its plasma frequencies missed the measured ones by 13% in the median and were mostly too high, most of all in the magnets Fe and FeSn, at 1.7 and 2.6 times the measured."}, "notes": ["BoltzTraP2 interpolated the bands from 1625 irreducible k-points. The sums over the Fermi surface are at 300 K, without spin–orbit coupling. The plasma frequency is Drude's, unscreened. All electrons are taken to have one mean free path λ, which isn't calculated. Correlations that make electrons heavier are left out."], "structure": {"cell": {"a": 7.229, "c": 3.772}, "sites": [["Ca", "1a", 0, 0, 0], ["Rh", "3j", 0.5347, 0.4653, 0], ["Rh", "3k", 0.1999, 0.8001, 0.5], ["As", "1c", "1/3", "2/3", 0], ["As", "3k", 0.8118, 0.1882, 0.5]], "relaxed_in": "r²SCAN", "starting_structure": "a measured one from the Crystallography Open Database"}, "values": {"plasma_frequency_eV": 3.03, "rms_fermi_velocity_1e5_m_per_s": 3.4, "resistivity_times_mean_free_path_1e-16_ohm_m2": 19.1, "lowest_plasma_frequency_eV": 2.98, "highest_plasma_frequency_eV": 3.05, "resistivity_times_mean_free_path_along_best_axis_1e-16_ohm_m2": 19.1, "resistivity_times_mean_free_path_along_worst_axis_1e-16_ohm_m2": 19.1}, "ground_state": {"method": "r²SCAN", "program": "dft", "energy_above_hull_meV_per_atom": 0, "magnetic_order": "none"}, "notes_on_the_results": {"notes": ["The plasma frequency is 3.05 eV in the ab plane and 2.98 along c, with a root mean square of 3.03.", "The resistivity times λ is 19.1 × 10⁻¹⁶ Ω m² in the ab plane and 19.1 along c, with a harmonic mean of 19.1."]}, "run_times": {"this_property": ["r²SCAN single point with band energies (11 atoms, 396 k-points, bands at 56 k-points): 28 s on 4 vCPUs (AMD EPYC).", "r²SCAN single point with band energies, 9 runs (11 atoms, 396 k-points): from 14 s (bands at 108 k-points) to 38 s (bands at 812 k-points) on 16 vCPUs (AMD EPYC), summing to 3.7 min.", "BoltzTraP2, band interpolation and Boltzmann transport, 5 runs (11 atoms, 4 bands): from 3 s (56 irreducible k-points) to 27 s (1,625 irreducible k-points) on 4 vCPUs (AMD EPYC), summing to 46 s.", "Together these used 64 vCPU-minutes."]}}